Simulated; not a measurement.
{"formula": "CaCo2O4", "space_group": "Pnma", "property": "self-trapping of a carrier as a small polaron", "of": {"carrier": "hole"}, "method": {"name": "r²SCAN supercell at one k-point, searched from several distortions in PBEsol, with the carrier's self-interaction avoided by taking its energy from an orbital of the distorted, neutral cell and its forces from a run with a twentieth of it, and corrected for the cell's size", "program": "VASP 6.6.1, with our DFT code for the permittivities, and pydefect 0.10.1 for the correction", "known_error": "In 34 cases in oxides and halides, of which only three were free holes, it agreed with measurement on whether a carrier traps itself."}, "notes": ["The remaining notes are on the crystal's structure and ground state.", "A real form can lie above another if it is made at high pressure or temperature. DFT can also misrank two forms, as r²SCAN puts rutile above anatase, and hcp Co above bcc.", "The gap in r²SCAN is typically 20 to 30% too narrow, by our tests."], "structure": {"cell": {"a": 8.763, "b": 2.899, "c": 10.244}, "sites": [["Ca", "4c", 0.2385, 0.25, 0.1638], ["Co", "4c", 0.056, 0.25, 0.3883], ["Co", "4c", 0.0844, 0.25, 0.9024], ["O", "4c", 0.0804, 0.25, 0.5719], ["O", "4c", 0.3026, 0.25, 0.8453], ["O", "4c", 0.3862, 0.25, 0.5235], ["O", "4c", 0.4681, 0.25, 0.288]], "relaxed_in": "r²SCAN", "starting_structure": "a calculated one from the Materials Project"}, "values": {"trapping_energy_eV": null}, "ground_state": {"method": "r²SCAN", "program": "our DFT code", "energy_above_hull_meV_per_atom": 34, "magnetic_order": "none"}, "notes_on_the_results": {"notes": ["The supercell has 112 atoms, and its images lie 10.5 Å apart. In that cell, at one mean-value k-point, away from Γ, VASP relaxed seven starting distortions with PBEsol, in which none gave a state that counts as trapped, and then the likeliest of them with r²SCAN. In r²SCAN, at that k-point, the undistorted cell's highest filled orbital is 74% on Co and 25% on O, counting only what lies within spheres about the atoms. The hole's level is the energy of the highest filled orbital of the distorted, neutral cell.", "No starting structure that finished left the hole localised.", "The remaining notes are on the crystal's structure and ground state.", "The crystal lies 34 meV per atom above another structure of this formula, one from the Materials Project in space group Pmmn."]}, "run_times": {"this_property": ["Our DFT code, r²SCAN single point (28 atoms, 40 k-points): 13 s on 4 vCPUs (AMD EPYC).", "Our DFT code, r²SCAN DFPT Γ-point phonons, permittivity and Born charges with their ground state (28 atoms, 108 k-points, further k-points of its own for the field's response): 1.9 min on 16 vCPUs (AMD EPYC).", "pydefect, finite-size charge corrections, 3 runs: 3 s each on 4 vCPUs (AMD EPYC), summing to 9 s."]}}